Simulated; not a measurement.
{"formula": "HfZrO4", "space_group": "P2_1", "property": "vacancy", "of": {"defect": "O vacancy", "site": ["O", "2a", 0.0367, 0.2498, 0.7327], "charge": 0}, "method": {"name": "r²SCAN supercell, relaxed in a fixed cell", "program": "dft", "known_error": "In 25 pure metals the vacancy's energy was 0.3 eV from the measured one on average and up to 1.1 eV off, and O's in twelve oxides 0.8 eV and up to 1.9; no alloy or metallic compound was checked, and of magnetic compounds only two oxides, whose O vacancies were 0.3 and 0.9 eV too high."}, "notes": ["It is in a supercell of 96 atoms that repeats every 10.5 Å.", "In the compound the chemical potential of O is at most its element's, and wherever it is lower, the vacancy costs less by as much.", "Only the neutral defect was calculated, though in a crystal with a gap a charged one may cost less.", "An element's sites are numbered in the order in which the structure lists them.", "The values leave out spin–orbit coupling.", "The remaining notes are on the crystal's structure and ground state.", "The gap in r²SCAN is typically 20 to 30% too narrow, by our tests."], "values": {"formation_energy_with_its_atom_put_in_its_element_eV": 6.37, "the_same_with_no_atom_moved_eV": 6.52, "element_as": "O₂ molecules", "change_of_net_moment_muB": 0.0}, "structure": {"cell": {"a": 5.051, "b": 5.078, "c": 5.267, "beta": 90.03}, "sites": [["Hf", "2a", 0.2324, 0, 0.032], ["Zr", "2a", 0.2341, 0.5011, 0.4687], ["O", "2a", 0.0367, 0.2498, 0.7327], ["O", "2a", 0.0386, 0.7501, 0.7709], ["O", "2a", 0.428, 0.1387, 0.3662], ["O", "2a", 0.4338, 0.6433, 0.133]], "relaxed_in": "r²SCAN", "starting_structure": "an ordered model of a disordered alloy, made by putting other elements into a structure from the Materials Project or the Crystallography Open Database and relaxing it with the learned potential PET-OMat"}, "ground_state": {"method": "r²SCAN", "program": "dft", "energy_above_hull_meV_per_atom": 19, "magnetic_order": "none"}, "notes_on_the_results": {"notes": ["Of the sites that DFT relaxed, the cheapest is O1.", "Relaxing moves the nearest atoms: 2 Zr by 0.03 Å inwards on average; 2 Hf by 0.02 Å outwards on average; 3 O by 0.07 Å inwards on average.", "The crystal's gap in r²SCAN is 4.59 eV, and the vacancy leaves 2.0 electrons in it, about 2.7 eV above the valence band. Its empty levels lie down to about 0.1 eV under the conduction band.", "A learned potential (PET-OMat) gave DFT its first guesses, and found no other low minimum by pushing the atoms around this vacancy. Also relaxed: O2, 0.10 eV higher (its largest move is O's 0.09 Å and its highest filled level lies about 2.6 eV above the valence band); O3, 0.27 eV higher (its largest move is O's 0.08 Å and its highest filled level lies about 2.9 eV above the valence band); O4, 0.39 eV higher (its largest move is O's 0.08 Å and its highest filled level lies about 2.9 eV above the valence band)."]}, "run_times": {"this_property": ["The learned potential PET-OMat, relaxations of a supercell with a vacancy (95 atoms, 4 defect positions): 2.8 min on 16 vCPUs (Intel Xeon).", "r²SCAN relaxation in a fixed cell, 5 runs (6 k-points): from 38 s (96 atoms, 5 steps) to 72 s (95 atoms, 7 steps) on 16 vCPUs (AMD EPYC), summing to 5.0 min.", "r²SCAN single point, 14 runs (95 atoms): from 26 s (6 k-points) to 86 s (20 k-points) on 16 vCPUs (AMD EPYC), summing to 13 min.", "r²SCAN single point, 2 runs (12 atoms): 8 s (48 k-points) and 15 s (160 k-points) on 4 vCPUs (AMD EPYC).", "Together these used 5.7 vCPU-hours.", "Its runs, timed or not, include those on the perfect crystal, but not any shared ones behind its element's energy."]}}